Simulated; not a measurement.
{"formula": "BaGdO3", "space_group": "R-3c", "property": "Bader charges", "method": {"name": "r²SCAN, with Bader's analysis of the density", "program": "our DFT code", "known_error": "In our tests on over 100 crystals, our DFT code's and VASP's mean charges of an element differed by 0.01 e in the median, and by about 0.3 e at most, in perchlorates, where our DFT code's match a calculation with all the electrons."}, "notes": ["A Bader charge is not an oxidation state: in a salt it's usually smaller, and in an alloy it also counts how the atoms share the space.", "Our own script averages the atoms' charges, and gives any maximum of the density on a bond between two like atoms of a non-metal or metalloid to those atoms.", "Electrons between the atoms, as in an electride, count as an atom's unless the density has a maximum there.", "The remaining notes are on the crystal's structure and ground state.", "Without a U, r²SCAN can turn an insulating oxide or halide with moments into a metal.", "r²SCAN can choose the wrong magnetic order in a metal."], "values": {"mean_charges_e": {"Ba": 1.58, "Gd": 2.14, "O": -1.24}, "mean_basin_volumes_Å3": {"Ba": 24.2, "Gd": 13.5, "O": 15.3}}, "structure": {"cell": {"a": 6.223, "c": 14.969}, "sites": [["Ba", "6a", 0, 0, 0.25], ["Gd", "6b", 0, 0, 0], ["O", "18e", 0.4358, 0, 0.25]], "relaxed_in": "r²SCAN", "starting_structure": "a calculated one from the Alexandria database"}, "ground_state": {"method": "r²SCAN", "program": "our DFT code", "energy_above_hull_meV_per_atom": 122, "magnetic_order": "ferromagnetic"}, "run_times": {"this_property": ["Our DFT code, r²SCAN single point with Bader charges (10 atoms, 8×8×8 k-mesh, spin-polarised): 19 s on 16 vCPUs (AMD EPYC)."]}}